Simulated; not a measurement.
{"formula": "AgMg4(AsO4)3", "space_group": "I-42d", "property": "spin–orbit splittings at the band edges", "method": {"name": "r²SCAN with spin–orbit coupling", "program": "dft", "known_error": "In our tests on 11 semiconductors with no atom heavier than tellurium, r²SCAN's split-off energies were typically 5% under the measured ones (in Carrier and Wei, arXiv:cond-mat/0403409), while its gaps are usually too narrow, and its spin splittings have had only one test against measurement (Sakano et al., arXiv:1205.3005)."}, "notes": ["The bands, and so the gap, were made self-consistent with spin–orbit coupling, with no atom moved.", "Coordinates of k are in the reciprocal axes of the conventional cell.", "The remaining notes are on the crystal's structure and ground state.", "r²SCAN puts Cu's and Ag's filled d levels too high, so such a compound's gap is typically 0.8 to 1.5 eV too narrow, and can close."], "structure": {"cell": {"a": 6.813, "c": 19.459}, "sites": [["Ag", "4a", 0, 0, 0], ["Mg", "8c", 0, 0, 0.2704], ["Mg", "8d", 0.2583, 0.25, 0.125], ["As", "4b", 0, 0, 0.5], ["As", "8d", 0.841, 0.25, 0.125], ["O", "16e", 0.0055, 0.1977, 0.1887], ["O", "16e", 0.0479, 0.2162, 0.3503], ["O", "16e", 0.0617, 0.2064, 0.5432]], "relaxed_in": "r²SCAN", "starting_structure": "a guess, made by putting other elements into another crystal's structure, and relaxing or resizing it with learned potentials"}, "values": {"r²SCAN_gap_without_the_coupling_eV": 2.62, "r²SCAN_gap_with_the_coupling_eV": 2.57, "valence_top_at": "near k = (0.42, 0.39, 0.03)", "conduction_bottom_at": "Γ", "valence_spin_splitting_meV": 5, "conduction_spin_splitting_meV": 0, "conduction_spin_splitting_coefficient_α_eV_Å": "under 0.05"}, "ground_state": {"method": "r²SCAN", "program": "dft", "energy_above_hull_meV_per_atom": 0, "magnetic_order": "none"}, "notes_on_the_results": {"notes": ["Without the coupling, neither edge is a threefold level that lies clear of the other bands, so no split-off energy is given.", "Spins at the valence edge: the band's two branches lie 5.4 meV apart. The edge lies 0.128 Å⁻¹ from the zone-boundary point k = (0.5, 0.5, 0), where time reversal makes them meet, and 16 meV higher than the band there. That is more than the splitting, so the edge has been moved by something else, and no linear coefficient describes it.", "Spins at the conduction edge: the band's two branches lie within 1 meV of each other. Near Γ they have no splitting that is linear in k, or one with a coefficient under 0.05 eV Å."]}, "run_times": {"this_property": ["r²SCAN+SOC single point with band energies (40 atoms, 32 k-points, with a search for the band edges over many further k-points): 2.2 min on 16 vCPUs (AMD EPYC)."]}}